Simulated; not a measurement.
{"material": "amorphous Ge₁₁Si₅Te₆₈Se₁₆", "nominal_atomic_percent": {"Ge": 11.0, "Se": 16.0, "Si": 5.0, "Te": 68.0}, "how_its_cells_were_made": "A learned potential (a NEP) cooled 6 melts of about 100 atoms (starting temperature 1200 K) at 0.7 K/ps, under 0.3 GPa, and another, PET-MAD, annealed them. VASP, in r²SCAN+rVV10 without spin, then relaxed each glass's atoms and volume at 0 K. The melts were cooled under a load, which was chosen to bring six trial glasses near their measured densities. So fast a quench leaves more disorder than a real glass has, and the composition may really crystallise or unmix.", "cell": "Number 2 of 6. One cell's values scatter about the glass's.", "atoms_in_the_cell": {"Ge": 11, "Se": 16, "Si": 5, "Te": 68}, "structure": {"method": "A learned potential's quench, last relaxed in r²SCAN+rVV10 by our DFT code.", "cubic_cell_side_angstrom": 15.247, "positions_angstrom": {"Ge": [[13.61, 8.85, 4.09], [5.6, 11.23, 2.3], [1.48, 11.39, 8.78], [1.81, 12.33, 12.26], [0.7, 0.18, 14.75], [9.76, 2.82, 2.32], [1.76, 3.55, 13.95], [9.37, 2.16, 6.14], [4.09, 0.46, 12.84], [1.25, 7.15, 3.11], [8.87, 1.41, 11.69]], "Se": [[9.16, 15.03, 9.94], [8.57, 0.81, 2.92], [10.48, 0.06, 6.55], [1.97, 1.95, 0.47], [15.16, 5.14, 10.2], [1.6, 7.58, 12.63], [14.13, 6.7, 3.23], [6.47, 9.25, 3.41], [9.83, 3.16, 8.24], [7.19, 12.98, 2.58], [3.85, 12.25, 3.58], [11.02, 4.96, 11.28], [6.98, 2.0, 6.08], [4.81, 0.62, 3.35], [0.23, 9.48, 9.74], [13.4, 7.9, 12.22]], "Si": [[6.72, 1.8, 3.81], [10.6, 1.03, 8.63], [14.99, 6.24, 12.22], [5.54, 13.77, 3.96], [0.07, 9.18, 12.0]], "Te": [[14.75, 0.56, 12.49], [4.01, 4.13, 8.42], [5.72, 1.65, 14.57], [5.32, 6.8, 11.36], [3.41, 5.35, 14.74], [12.94, 5.96, 8.99], [3.03, 6.22, 9.94], [8.06, 0.34, 13.98], [12.74, 10.61, 8.46], [11.38, 2.15, 12.19], [4.16, 4.34, 5.6], [13.24, 12.69, 4.86], [14.33, 14.23, 1.12], [2.25, 8.03, 5.39], [8.25, 6.35, 6.18], [4.81, 7.01, 4.49], [10.25, 7.57, 7.64], [11.7, 11.39, 0.99], [0.8, 11.56, 6.32], [6.08, 11.02, 6.44], [2.81, 13.84, 14.27], [8.16, 11.28, 8.45], [8.09, 4.13, 0.84], [11.68, 1.91, 0.86], [4.04, 10.86, 9.09], [15.0, 10.6, 2.72], [6.03, 7.84, 7.23], [7.32, 3.23, 10.79], [13.75, 3.2, 2.06], [1.52, 3.51, 4.97], [5.51, 4.42, 12.89], [5.2, 10.97, 14.98], [8.93, 12.62, 12.8], [2.37, 2.17, 11.74], [5.59, 8.25, 14.91], [3.4, 0.17, 7.27], [10.27, 11.0, 10.99], [7.14, 8.98, 9.7], [6.33, 4.16, 2.97], [9.3, 6.92, 10.13], [14.73, 8.58, 6.46], [12.2, 14.7, 13.1], [13.82, 5.83, 6.44], [14.53, 0.04, 7.45], [1.29, 1.93, 7.99], [14.58, 4.55, 14.05], [10.66, 6.74, 2.71], [5.21, 1.0, 9.23], [14.05, 1.66, 4.36], [0.85, 13.54, 10.12], [7.74, 8.14, 1.38], [10.52, 3.9, 4.58], [2.1, 4.78, 2.49], [5.28, 14.23, 11.09], [9.24, 5.27, 13.11], [9.85, 7.79, 14.05], [3.59, 10.47, 11.84], [12.05, 7.37, 0.42], [11.38, 13.43, 2.9], [9.18, 11.2, 15.19], [1.26, 8.84, 1.13], [0.51, 14.92, 3.36], [6.24, 13.84, 6.38], [15.15, 11.11, 13.59], [11.13, 11.56, 6.41], [11.0, 9.0, 4.39], [12.98, 1.34, 9.51], [12.47, 12.61, 10.4]]}}, "density": {"method": "The volume that VASP's r²SCAN+rVV10 gave after the learned potential's quench.", "known_error": "It was about 4% under the measured density in 32 chalcogenide glasses and films.", "g_per_cm3": 5.1}, "thermal_conductivity": {"method": "Calculated by the harmonic theory of Allen and Feldman, in r²SCAN+rVV10 without spin, by our plane-wave PAW DFT code. That relaxed the cell's atoms again at its volume, to 0.003 eV/Å, and found its force constants by perturbation theory, at 300 eV and Γ. They were interpolated to 4×4×4 wavevectors, with the long-ranged forces of the Born charges. A mode's diffusivity sums its couplings to the others by the heat flux, and we gave that sum's delta function a Gaussian's standard deviation of 0.28 meV, which is four spacings of the lower half of the modes. The modes have Bose–Einstein statistics, and the structure is frozen at every temperature. Anharmonicity, the long free paths of sound waves, any electrons' heat and a film's interfaces are left out.", "known_error": "It usually reads low, and it failed its check on changes. For about 35 chalcogenide glasses and films at room temperature, it gave a median of about 0.75 of the measured value, and 0.6 to 1.15 for eight in ten. Most bulk selenides read about 0.7, as did Ge₂Sb₂Te₅, the best-measured film, while one laboratory's films and two Te-rich glasses mostly read high. It followed the changes among bulk Ge–Ga–Se glasses, but among like tellurides it did worse than assuming none. Other temperatures are unchecked, and many such glasses soften or crystallise below 600 K.", "at_300_k_w_per_m_k": 0.122, "along_x_y_and_z_at_300_k_w_per_m_k": [0.114, 0.123, 0.13], "by_temperature_w_per_m_k": {"100 K": 0.115, "150 K": 0.119, "200 K": 0.121, "250 K": 0.122, "300 K": 0.122, "400 K": 0.123, "500 K": 0.123, "600 K": 0.123}}, "dielectric_response": {"method": "Perturbation theory in r²SCAN+rVV10 by our DFT code, on one shifted k-point, with the ions' part from the harmonic modes at Γ. One soft mode can dominate that part in a cell.", "known_error": "These weren't checked against measurements, and defect levels in a quenched cell's gap can inflate them. In 99 chalcogenide cells the electronic constant was a median 6% above that of a method in VASP, and the static one 9%. In this cell, the program warned that the k-points may be too few for this response.", "electronic_dielectric_constant": 13.1, "static_dielectric_constant": 36.2, "mean_born_charges_e": {"Ge": 2.21, "Se": -1.68, "Si": 2.5, "Te": -0.15}}, "run_times": ["r²SCAN+rVV10 relaxation, perturbation theory with a field and Allen–Feldman sums in our DFT code (100 atoms): 3,446 s on 16 vCPUs (AMD EPYC)."]}